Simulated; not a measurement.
{"formula": "Sr2CaCu3O6", "space_group": "P4/mmm", "property": "relaxed structure and formation energy", "method": {"name": "r²SCAN", "program": "dft", "known_error": "On oxides and halides in our tests, it missed measured formation enthalpies by 0.07 eV per atom and volumes by 1% on average. Its competing phases and elements may have used any of our builds. Put on one zero, their energies agreed within 0.13 meV per atom in nine of ten, but about one magnetic run in fifty ended in another state."}, "notes": ["A learned potential took the relaxation's first steps, and DFT finished it. No distortion of lower symmetry was looked for, except any that an order of spins or orbitals brings, so the crystal may be unstable against one.", "The hull is built from a list of measured and predicted phases of these elements, in the same method. Most of those were relaxed by a learned potential and then loosely by DFT, which in a few left the potential's cell as it was.", "In our tests the cohesive energies of 22 transition metals missed by 0.4 eV per atom on average, and a compound carries its elements' errors in proportion.", "The states at the Fermi level are averaged over about 0.1 eV.", "A label such as Cu1 counts that element's sites, in the structure's order.", "The formation energy is relative to fcc Sr (ferromagnetic in r²SCAN, unlike the real metal; the moments lower that metal by about 8 meV per Sr atom), fcc Ca, fcc Cu and O₂ molecules.", "Our list of phases has no other structure of this formula, so none was compared.", "Without a U, r²SCAN can turn an insulating oxide or halide with moments into a metal.", "r²SCAN can give a metal moments that are too large, or that the real one lacks, and can choose the wrong order."], "caution": "Some of these results are doubtful; see the notes after them.", "values": {"formation_energy_eV_per_atom": -1.903, "energy_above_hull_meV_per_atom": 62, "cohesive_energy_eV_per_atom": 4.77, "band_gap_eV": 0.0, "states_at_fermi_level_per_eV_per_atom": 0.4, "unenhanced_sommerfeld_coefficient_mJ_per_K2_per_mol_of_atoms": 0.94, "density_g_per_cm3": 5.11, "volume_Å3_per_atom": 13.6, "magnetic_order": "ferromagnetic", "kind_of_order_is_decided_in_this_method": false, "net_moment_μB_per_formula_unit": 0.22, "dimensions_of_bonding": 3, "is_polar": false, "nearest_neighbours_Å": {"Cu–O": 1.78, "Ca–O": 2.44, "Sr–O": 2.66}, "neighbours": {"Sr": "8 O (4 at 2.66 and 4 at 2.71 Å)", "Ca": "8 O at 2.44 Å [CaO₈ cube]", "Cu1": "2 O at 1.78 Å (180° apart)", "Cu2": "5 O (4 at 1.88 and 1 at 2.37 Å) [CuO₅ square pyramid]", "O1": "2 Cu at 1.78 and 2.37 Å (180° apart) and 4 Sr at 2.71 Å", "O2": "2 Cu at 1.88 Å (174° apart), 2 Ca at 2.44 Å and 2 Sr at 2.66 Å"}, "shortest_distances_of_other_pairs_Å": {"Ca–Cu": 3.13, "Sr–Cu": 3.2, "Cu–Cu": 3.33, "Sr–Ca": 3.46, "Sr–Sr": 3.75, "Ca–Ca": 3.75}, "lowest_mixture_of_other_formulas": [{"formula": "SrCuO2", "space_group": "Cmcm", "share_of_atoms": 0.667, "formation_energy_eV_per_atom": -1.941, "structure_is_from": "the Materials Project"}, {"formula": "Ca2CuO3", "space_group": "Immm", "share_of_atoms": 0.2, "formation_energy_eV_per_atom": -2.418, "structure_is_from": "the Materials Project"}, {"formula": "CaCu3O4", "space_group": "Pm-3n", "share_of_atoms": 0.133, "formation_energy_eV_per_atom": -1.402, "structure_is_from": "the Materials Project"}], "energy_above_that_mixture_meV_per_atom": 62}, "structure": {"cell": {"a": 3.746, "c": 11.631}, "sites": [["Sr", "2g", 0, 0, 0.2972], ["Ca", "1a", 0, 0, 0], ["Cu", "1d", 0.5, 0.5, 0.5], ["Cu", "2h", 0.5, 0.5, 0.1431], ["O", "2h", 0.5, 0.5, 0.3473], ["O", "4i", 0, 0.5, 0.1346]], "relaxed_in": "r²SCAN", "before_relaxation": {"source": "a calculated one from the Alexandria database", "space_group": "P4/mmm", "cell": {"a": 3.793, "c": 11.826}, "sites": [["Sr", "2g", 0, 0, 0.2946], ["Ca", "1a", 0, 0, 0], ["Cu", "1d", 0.5, 0.5, 0.5], ["Cu", "2h", 0.5, 0.5, 0.1436], ["O", "2h", 0.5, 0.5, 0.3485], ["O", "4i", 0, 0.5, 0.1344]]}}, "notes_on_the_results": {"notes": ["Through its 8 O, Sr shares faces with 4 Sr, 1 Ca and 4 Cu, and corners with 4 Sr, 4 Ca and 4 Cu. Through its 8 O, Ca shares faces with 2 Sr, edges with 4 Ca and 8 Cu, and corners with 8 Sr. Through its 2 O, Cu1 shares corners with 8 Sr and 2 Cu (Cu–O–Cu 180°). Through its 5 O, Cu2 shares faces with 4 Sr, edges with 4 Ca, and corners with 5 Cu (Cu–O–Cu 174 to 180°).", "The magnetic order is undecided, since a rougher run with opposed spins, which are slight within the atomic spheres, ended near or below parallel spins and wasn't followed up."]}, "run_times": {"relaxation_and_ground_state": ["The learned potential PET-MAD, first guess at the structure, which DFT may not use (12 atoms): 15 s on 4 vCPUs (AMD EPYC).", "r²SCAN single point, 9 runs: from 9 s (12 atoms, 128 k-points, light settings) to 45 s (24 atoms, 64 k-points, spin-polarised, light settings) on 4 vCPUs (AMD EPYC), summing to 3.3 min.", "r²SCAN single point (12 atoms, 588 k-points, spin-polarised): 16 s on 16 vCPUs (AMD EPYC).", "r²SCAN relaxation (12 atoms, 256 k-points, spin-polarised, 6 steps): 18 s on 16 vCPUs (AMD EPYC).", "r²SCAN single point with band energies (12 atoms, 588 k-points, bands at 149 k-points, spin-polarised): 19 s on 16 vCPUs (AMD EPYC).", "Together these used 28 vCPU-minutes."]}}